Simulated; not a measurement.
{"series": "The Al adatom on Al2Ca (C15)", "what_changes": "the face", "about": "These values are gathered from the members' own records, and the series may have further members that aren't given here. A pair of members is compared in the methods that have both. The methods disagree on it if two put it in opposite orders, each by more than any stated margin, and it's otherwise too close to tell if one is within that margin. Signs are counted likewise. A percentage is null where the mean size is within the margin. Agreement between methods doesn't show that they're right.", "quantities": [{"quantity": "its migration barrier in the easiest direction, in eV", "methods_and_checks": ["Plane-wave DFT, on the structures of each member's meta-GGA, which began from a learned potential's search. PBEsol and RPBE are single points. A migration barrier is the highest saddle of the lowest route found on which the defect advances without end, over the lowest form that has the same atoms, which needn't lie on that route. The faces are bare and relaxed, and are ideal cuts unless a note says otherwise. A plane's energy here is the mean of an ideal cut's two sides, so a single face of another plane can be lower. This method missed its lab check. The main method differed from 11 measured barriers of a metal's own adatom, on faces of Al, Cu, Ir, Rh and W, by 22% on average (9 too high), and gave no value for 1 more. Our limit for passing is 20%. Vacancies, formation energies and compounds' faces are unchecked."], "members": [{"member": "(100)", "note": "Its cell has 64 sites. In r²SCAN the Ca vacancy on (100) forms for under 0.15 eV, so in equilibrium this face wouldn't stay as it was cut.", "r²SCAN": 0.81, "PBEsol": 0.62, "RPBE": 0.69}, {"member": "(111)", "note": "Its cell has 60 sites. Its face's top atoms have shifted, to a form that DFT puts under the ideal cut. The search found other magnetic states, lower by up to 0.10 eV in r²SCAN. Their energies are used, but their structures weren't relaxed again. r²SCAN tends to overstate metals' magnetism. In r²SCAN the Ca vacancy on (111) forms for under 0.15 eV, so in equilibrium this face wouldn't stay in this form.", "r²SCAN": 0.7, "PBEsol": 0.58, "RPBE": 0.64}, {"member": "(311)", "note": "Its cell has 87 sites. In r²SCAN the Al adatom on (311) forms for under 0.15 eV, so in equilibrium this face wouldn't stay as it was cut.", "r²SCAN": 0.81, "PBEsol": 0.88, "RPBE": 0.71}], "agreement": {"margin": 0.05, "all methods": {"on_each_member's_sign": {"agree": 3, "disagree": 0}, "on_each_pair's_order": {"agree": 1, "disagree": 0, "too_close_to_tell": 2}}, "PBEsol against r²SCAN": {"on_each_member's_sign": {"agree": 3, "disagree": 0}, "on_each_pair's_order": {"agree": 1, "disagree": 0, "too_close_to_tell": 2}, "mean_difference": -0.08, "mean_absolute_difference_as_percent_of_the_mean_size": 16.4, "mean_absolute_difference_in_changes_between_members_as_percent_of_their_mean_size": 236.4}, "RPBE against r²SCAN": {"on_each_member's_sign": {"agree": 3, "disagree": 0}, "on_each_pair's_order": {"agree": 1, "disagree": 0, "too_close_to_tell": 2}, "mean_difference": -0.0933, "mean_absolute_difference_as_percent_of_the_mean_size": 12.1, "mean_absolute_difference_in_changes_between_members_as_percent_of_their_mean_size": 54.5}}}, {"quantity": "its activation energy in the easiest direction, with its effective formation from the bulk at the exact composition, in eV", "methods_and_checks": ["Plane-wave DFT, on the structures of each member's meta-GGA, which began from a learned potential's search. PBEsol and RPBE are single points. A migration barrier is the highest saddle of the lowest route found on which the defect advances without end, over the lowest form that has the same atoms, which needn't lie on that route. The faces are bare and relaxed, and are ideal cuts unless a note says otherwise. A plane's energy here is the mean of an ideal cut's two sides, so a single face of another plane can be lower. This method missed its lab check. The main method differed from 11 measured barriers of a metal's own adatom, on faces of Al, Cu, Ir, Rh and W, by 22% on average (9 too high), and gave no value for 1 more. Our limit for passing is 20%. Vacancies, formation energies and compounds' faces are unchecked."], "members": [{"member": "(100)", "note": "Its cell has 64 sites. In r²SCAN the Ca vacancy on (100) forms for under 0.15 eV, so in equilibrium this face wouldn't stay as it was cut.", "r²SCAN": 1.08, "PBEsol": 1.08, "RPBE": 0.97}, {"member": "(111)", "note": "Its cell has 60 sites. Its face's top atoms have shifted, to a form that DFT puts under the ideal cut. The search found other magnetic states, lower by up to 0.10 eV in r²SCAN. Their energies are used, but their structures weren't relaxed again. r²SCAN tends to overstate metals' magnetism. In r²SCAN the Ca vacancy on (111) forms for under 0.15 eV, so in equilibrium this face wouldn't stay in this form.", "r²SCAN": 1.59, "PBEsol": 1.7, "RPBE": 1.46}], "agreement": {"margin": 0.05, "all methods": {"on_each_member's_sign": {"agree": 2, "disagree": 0}, "on_each_pair's_order": {"agree": 1, "disagree": 0}}, "PBEsol against r²SCAN": {"on_each_member's_sign": {"agree": 2, "disagree": 0}, "on_each_pair's_order": {"agree": 1, "disagree": 0}, "mean_difference": 0.055, "mean_absolute_difference_as_percent_of_the_mean_size": 4.1, "mean_absolute_difference_in_changes_between_members_as_percent_of_their_mean_size": 21.6}, "RPBE against r²SCAN": {"on_each_member's_sign": {"agree": 2, "disagree": 0}, "on_each_pair's_order": {"agree": 1, "disagree": 0}, "mean_difference": -0.12, "mean_absolute_difference_as_percent_of_the_mean_size": 9.0, "mean_absolute_difference_in_changes_between_members_as_percent_of_their_mean_size": 3.9}}}]}